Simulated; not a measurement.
{"formula": "Pd2S3", "space_group": "Cmcm", "property": "refractive index and optical absorption", "method": {"name": "r²SCAN+rVV10 by independent particles, moved to HSE06's gap, without excitons, local fields, phonons or spin–orbit coupling", "program": "dft", "known_error": "In our tests on 54 crystals with direct gaps over 1.2 eV, it missed the refractive index measured below the gap by 3% on average, while Abbe numbers were about a quarter too high, and absorption near the edge was often only half the measured."}, "notes": ["The onsets share the error of HSE06's gap. In our tests on nine compounds of Pd, Pt or Ir without moments, none an oxide, fluoride or chloride, HSE06 missed the measured gap by 0.3 eV on average, either way.", "Coordinates of k are in the reciprocal axes of the conventional cell."], "caution": "Some of these results are doubtful; see the notes after them.", "values": {"refractive_index_at_long_wavelengths": 3.3, "electronic_permittivity": 10.9, "refractive_index_at_589_nm": 4.72, "refractive_index_at_589_nm_by_polarisation": {"along a": 5.31, "along b": 4.01, "along c": 4.75}, "birefringence_at_long_wavelengths": 0.53, "birefringence_at_589_nm": 1.298, "abbe_number": null, "onset_of_direct_absorption_at_1_per_μm_eV": 1.58, "onset_above_band_gap_eV": 0.47, "onset_of_direct_absorption_at_10_per_μm_eV": 2.08, "direct_absorption_at_589_nm_per_μm": 11, "efficiency_of_an_ideal_solar_cell_0.5_μm_thick_by_direct_absorption_percent": 20.7}, "structure": {"cell": {"a": 5.87, "b": 11.967, "c": 5.685}, "sites": [["Pd", "8d", 0.25, 0.25, 0], ["S", "4c", 0, 0.1435, 0.25], ["S", "8g", 0.1769, 0.4004, 0.25]], "relaxed_in": "r²SCAN+rVV10", "starting_structure": "a calculated one from the Open Quantum Materials Database"}, "ground_state": {"method": "r²SCAN+rVV10", "program": "dft", "energy_above_hull_meV_per_atom": 74, "magnetic_order": "none"}, "notes_on_the_results": {"notes": ["Every transition is moved up by 0.62 eV, which makes the least direct gap 1.11 eV, as in HSE06. That is also its band gap.", "The transition across r²SCAN+rVV10's least direct gap, at the zone-boundary point k = (0, 1, 0), is forbidden or nearly so: its Kane energy 2|p|²/m is under 0.01 eV. The first transition at that point whose mean Kane energy is 1 eV or more lies 1.12 eV higher.", "Direct absorption that is under 1 per μm, but can still matter in a thick piece, begins at the least direct gap of 1.11 eV.", "Some polarisation reaches 1 per μm at 1.52 eV, and at 1.67 eV all of them do, a spread of 0.15 eV. By axis, it is first reached at 1.52 eV along a, 1.61 eV along b and 1.67 eV along c.", "Up to 8 eV, the mean ε₂, smoothed, has a peak of 16 at 2.9 eV.", "Light of 589 nm lies above the direct gap, so the index there is the real part of a complex one, which we haven't tested and which can change fast with the wavelength. The mean index doesn't rise from 656 nm to 486, where it is 4.21 and 4.08, so it has no Abbe number.", "Sunlight (AM1.5G) offers 44.0 mA/cm² above the band gap of 1.11 eV, of which a film 500 nm thick on a mirror, with no reflection at its front, absorbs 27.9. With only the radiative loss of a perfect absorber with that gap, a film's efficiency would be 20.7%. That is as uncertain as the absorption near the edge.", "The shift exceeds the gap that it corrects, so the strength of the absorption near the edge is uncertain. Local fields would lower the index and the absorption most for light polarised perpendicular to its layers. In our tests on four layered semiconductors, that index less the one within the layers was 0.2 to 0.6 too high, so a large birefringence may be half the real one, and a small one many times too small or of the wrong sign.", "The remaining notes are on the crystal's structure and ground state.", "In r²SCAN+rVV10, a gap as narrow as this crystal's is often half the real one, or less."]}, "run_times": {"this_property": ["HSE06 single point with band energies (10 atoms, 90 k-points, bands at 7 k-points): 37 s on 16 vCPUs (AMD EPYC).", "r²SCAN+rVV10 single point with independent-particle optics, 2 runs (10 atoms, 144 k-points): 21 s (1 k-point for the optics, 33 empty bands) and 4.7 min (59 empty bands) on 4 vCPUs (AMD EPYC).", "Together these used 30 vCPU-minutes."]}}